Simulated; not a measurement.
{"formula": "Ba2GdTaO6", "space_group": "Fm-3m", "property": "relaxed structure and formation energy", "method": {"name": "r²SCAN", "program": "dft", "known_error": "On oxides and halides in our tests, it missed measured formation enthalpies by 0.07 eV per atom and volumes by 1% on average. Its competing phases and elements may have used any of our builds. Put on one zero, their energies agreed within 0.13 meV per atom in nine of ten, but about one magnetic run in fifty ended in another state."}, "notes": ["A learned potential took the relaxation's first steps, and DFT finished it. No distortion of lower symmetry was looked for, except any that an order of spins or orbitals brings, so the crystal may be unstable against one.", "The values with spin–orbit coupling rest on a further run, with no atom moved and the spins started along c. All the others leave it out.", "The hull is built from a list of measured and predicted phases of these elements, in the same method. Most of those were relaxed by a learned potential and then loosely by DFT, which in a few left the potential's cell as it was.", "In our tests the cohesive energies of 22 transition metals missed by 0.4 eV per atom on average, and a compound carries its elements' errors in proportion.", "The formation energy is relative to bcc Ba, ferromagnetic hcp Gd, bcc Ta and O₂ molecules.", "The relaxed crystal is itself among the listed phases, one from the Materials Project.", "In a wide-gap oxide of Ti, V, Nb, Ta, Mo or W, the gap in r²SCAN is typically 0 to 15% below the measured edge of absorption, by our tests.", "With spin–orbit coupling a gap in r²SCAN is usually too narrow, so it needn't be nearer the real one than the gap without.", "r²SCAN can choose the wrong magnetic order, or give one to a crystal that really has none."], "caution": "Some of these results are doubtful; see the notes after them.", "structure": {"cell": {"a": 8.52}, "sites": [["Ba", "8c", 0.25, 0.25, 0.25], ["Gd", "4a", 0, 0, 0], ["Ta", "4b", 0.5, 0.5, 0.5], ["O", "24e", 0.2661, 0, 0]], "relaxed_in": "r²SCAN", "before_relaxation": {"source": "a calculated one from the Materials Project", "space_group": "Fm-3m", "cell": {"a": 8.597}, "sites": [["Ba", "8c", 0.25, 0.25, 0.25], ["Gd", "4a", 0, 0, 0], ["Ta", "4b", 0.5, 0.5, 0.5], ["O", "24e", 0.2659, 0, 0]]}}, "values": {"formation_energy_eV_per_atom": -3.421, "energy_above_hull_meV_per_atom": 0, "cohesive_energy_eV_per_atom": 6.73, "band_gap_eV": 3.77, "gap_is_direct": true, "least_direct_gap_eV": 3.77, "density_g_per_cm3": 7.61, "volume_Å3_per_atom": 15.46, "magnetic_order": "ferromagnetic", "kind_of_order_is_decided_in_this_method": false, "net_moment_μB_per_formula_unit": 7.0, "formation_energy_with_spin_orbit_eV_per_atom": -3.42, "band_gap_with_spin_orbit_eV": 3.62, "dimensions_of_bonding": 3, "is_polar": false, "nearest_neighbours_Å": {"Ta–O": 1.99, "Gd–O": 2.27, "Ba–O": 3.02}, "neighbours": {"Ba": "12 O at 3.02 Å [BaO₁₂ cuboctahedron]", "Gd": "6 O at 2.27 Å [GdO₆ octahedron]", "Ta": "6 O at 1.99 Å [TaO₆ octahedron]", "O": "1 Ta at 1.99 Å, 1 Gd at 2.27 Å and 4 Ba at 3.02 Å"}, "shortest_distances_of_other_pairs_Å": {"Ba–Gd": 3.69, "Ba–Ta": 3.69}, "lowest_mixture_of_other_formulas": [{"formula": "Ba4Ta2O9", "space_group": "P6_3/m", "share_of_atoms": 0.75, "formation_energy_eV_per_atom": -3.232, "structure_is_from": "the Materials Project"}, {"formula": "Gd2O3", "space_group": "Ia-3", "share_of_atoms": 0.25, "formation_energy_eV_per_atom": -3.722, "structure_is_from": "the Materials Project"}], "energy_above_that_mixture_meV_per_atom": -67}, "notes_on_the_results": {"notes": ["The lowest orders that were compared lie within 1 meV per magnetic atom of each other, so in this method the crystal would order only below about 10 K, if at all, unless other pairs of spins couple more strongly.", "Through its 12 O, Ba shares faces with 6 Ba, 4 Gd and 4 Ta, and corners with 12 Ba. Through its 6 O, Gd shares faces with 8 Ba, and corners with 6 Ta. Through its 6 O, Ta shares faces with 8 Ba, and corners with 6 Gd.", "Another structure of this formula, one from the Materials Project in space group I4/m, lies 5 meV per atom below the crystal, which counts as a tie, and has nearly the same volume.", "The magnetic order is undecided, since the lowest states are too close to rank with confidence.", "The gap depends on the order: in r²SCAN and on the same k-points, another state, with opposed spins and no net moment, has a gap that is 0.25 eV wider.", "The band gap is direct, at Γ. Both edges of the gap belong to the majority spin."]}, "run_times": {"relaxation_and_ground_state": ["The learned potential PET-OMat, first guess at the structure, which DFT may not use (10 atoms): 10 s on 4 vCPUs (AMD EPYC).", "r²SCAN single point, 5 runs (spin-polarised): from 8 s (10 atoms, 4×4×4 k-mesh) to 19 s (20 atoms, 32 k-points, light settings) on 4 vCPUs, summing to 68 s.", "r²SCAN single point (20 atoms, 108 k-points, spin-polarised): 10 s on 16 vCPUs (AMD EPYC).", "r²SCAN relaxation (10 atoms, 4×4×4 k-mesh, spin-polarised, 5 steps): 19 s on 4 vCPUs (Intel Xeon).", "r²SCAN single point with band energies, 3 runs (10 atoms, spin-polarised): from 11 s (6×6×6 k-mesh, bands at 2 k-points) to 20 s (6×6×6 k-mesh, bands at 32 k-points) on 4 vCPUs, summing to 43 s.", "r²SCAN+SOC single point with band energies (10 atoms, 4×4×4 k-mesh, bands at 7 k-points): 24 s on 4 vCPUs (AMD EPYC).", "r²SCAN+SOC single point with band energies (10 atoms, 4×4×4 k-mesh, with a search for the band edges over many further k-points): 12 s on 16 vCPUs (AMD EPYC).", "Together these used 17 vCPU-minutes."]}}